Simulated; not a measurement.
{"formula": "HfSnSi2O7", "space_group": "C2", "property": "Seebeck coefficient against doping and temperature", "of": {"carriers": "electrons"}, "method": {"name": "Boltzmann equation at a constant relaxation time, on HSE06's bands with spin–orbit coupling, as our own script fitted them to its levels and r²SCAN's", "program": "The DFT code and BoltzTraP2 26.3.1", "known_error": "In our only tests with gaps over 1 eV in r²SCAN, on three oxides and TiCoSb, whose gaps reach 2.2 eV, it fell short of all 14 measured coefficients, typically by a third."}, "notes": ["BoltzTraP2 interpolated the bands from 282 k-points that symmetry leaves distinct, and misses further points near the edges by about 1 meV.", "Each mass is that of one parabolic band with as many electrons and the same conductivity or Seebeck coefficient.", "The values without an axis are for grains of all orientations side by side. In so low a symmetry the axes are the conductivity's principal ones, which are found anew at each doping and temperature.", "While one sign of carrier conducts, the coefficient depends on how the relaxation time changes with energy, and not on its length. The second set of values has scattering in proportion to the density of states, which in doped crystals missed measurements by more, nearly always falling short, and sometimes had the wrong sign.", "The highest power factor is sought among the dopings of 10¹⁷ to 10²¹ per cm³ that give the coefficient the carriers' own sign, and leave the Fermi level within 0.5 eV of the gap.", "Doping only moves the Fermi level in the static crystal's bands, which is crude at 10²¹ per cm³. Phonon drag and polarons are left out, and whether the crystal can be so doped or so heated isn't calculated.", "The remaining notes are on the crystal's structure and ground state.", "The gap in r²SCAN is typically 20 to 30% too narrow, by our tests."], "values": {"net_doping_per_cm3": [1e+18, 1e+19, 1e+20, 1e+21], "seebeck_coefficient_microvolt_per_K": {"300 K": [-533, -336, -154, -43], "600 K": [-625, -427, -235, -83], "900 K": [-679, -481, -286, -114]}, "seebeck_coefficient_with_scattering_by_density_of_states_microvolt_per_K": {"300 K": [-480, -285, -113, -15], "600 K": [-570, -372, -183, -38], "900 K": [-621, -423, -229, -64]}, "seebeck_coefficient_by_axis_microvolt_per_K": {"best conducting": {"300 K": [-534, -337, -155, -45], "600 K": [-627, -429, -237, -86], "900 K": [-682, -484, -289, -119]}, "second": {"300 K": [-531, -334, -152, -38], "600 K": [-619, -421, -229, -72], "900 K": [-668, -470, -275, -99]}, "third": {"300 K": [-532, -336, -155, -47], "600 K": [-628, -431, -239, -88], "900 K": [-685, -487, -292, -118]}}, "conductivity_over_relaxation_time_1e18_per_ohm_m_s": {"300 K": [0.024, 0.24, 2.4, 20], "600 K": [0.023, 0.23, 2.2, 19], "900 K": [0.021, 0.21, 2.1, 18]}, "conductivity_over_relaxation_time_by_axis_1e18_per_ohm_m_s": {"best conducting": {"300 K": [0.043, 0.43, 4.2, 37], "600 K": [0.041, 0.41, 4.0, 35], "900 K": [0.038, 0.38, 3.7, 33]}, "second": {"300 K": [0.022, 0.21, 2.1, 16], "600 K": [0.02, 0.2, 1.9, 15], "900 K": [0.018, 0.17, 1.7, 14]}, "third": {"300 K": [0.0086, 0.086, 0.84, 7.5], "600 K": [0.0082, 0.082, 0.8, 7.3], "900 K": [0.0077, 0.077, 0.76, 6.9]}}, "fermi_level_above_the_conduction_band_bottom_eV": {"300 K": [-0.1, -0.03, 0.04, 0.24], "600 K": [-0.25, -0.13, 0.0, 0.23], "900 K": [-0.42, -0.24, -0.06, 0.2]}, "conductivity_mass_in_electron_masses": {"300 K": [1.2, 1.2, 1.2, 1.4], "600 K": [1.2, 1.2, 1.3, 1.5], "900 K": [1.3, 1.3, 1.4, 1.6]}, "seebeck_mass_in_electron_masses": {"300 K": [1.4, 1.4, 1.4, 1.4], "600 K": [1.4, 1.4, 1.4, 1.4], "900 K": [1.4, 1.4, 1.4, 1.4]}, "highest_power_factor_over_relaxation_time_1e10_W_per_m_K2_s": {"300 K": 5.7, "600 K": 15, "900 K": 25}, "doping_at_that_power_factor_per_cm3": {"300 K": 1e+20, "600 K": 4e+20, "900 K": 5e+20}, "seebeck_coefficient_at_that_power_factor_microvolt_per_K": {"300 K": -136, "600 K": -139, "900 K": -155}, "gap_of_these_bands_eV": 4.13}, "structure": {"cell": {"a": 7.013, "b": 8.667, "c": 4.661, "beta": 100.49}, "sites": [["Hf", "2a", 0, 0, 0], ["Sn", "2a", 0, 0.3931, 0], ["Si", "4c", 0.2111, 0.6812, 0.428], ["O", "2b", 0, 0.6268, 0.5], ["O", "4c", 0.1373, 0.1926, 0.2632], ["O", "4c", 0.1808, 0.8404, 0.2381], ["O", "4c", 0.2081, 0.0447, 0.7575]], "relaxed_in": "r²SCAN", "starting_structure": "a calculated one from the Open Quantum Materials Database"}, "ground_state": {"method": "r²SCAN", "program": "dft", "energy_above_hull_meV_per_atom": 97, "magnetic_order": "none"}, "notes_on_the_results": {"notes": ["The bands are r²SCAN's, corrected by a fit to HSE06's own levels at 59 k-points. Near the edges the fit misses a point that is left out of it by about 1 meV, on average.", "The bands have a gap of 4.13 eV, against a gap of 3.39 eV in r²SCAN with spin–orbit coupling.", "Within 0.3 eV of their bottom, the conduction bands have minima at the zone-boundary point k = (0, 0, 0.5) (one valley). Here k is in the reciprocal axes of the conventional cell. Valleys with a barrier of under 15 meV between them count as one."]}, "run_times": {"this_property": ["r²SCAN+SOC single point with band energies, 6 runs (11 atoms, 75 k-points): from 5 s (bands at 8 k-points) to 73 s (bands at 100 k-points) on 16 vCPUs, summing to 3.2 min.", "Gaussian-process model of a hybrid's correction to the bands, 3 runs: 1 s each on 4 vCPUs (AMD EPYC), summing to 3 s.", "HSE06+SOC single point with band energies, 2 runs (11 atoms, 24 k-points, light settings): 1.7 min (bands at 20 k-points) and 3.1 min (bands at 28 k-points) on 16 vCPUs (Intel Xeon).", "BoltzTraP2, band interpolation and Boltzmann transport (11 atoms, 6 bands, 282 irreducible k-points): 4 s on 4 vCPUs (AMD EPYC).", "BoltzTraP2, band interpolation and search for valleys (11 atoms, 6 bands, 282 irreducible k-points): 2 s on 4 vCPUs (AMD EPYC).", "Together these used 2.1 vCPU-hours."]}}